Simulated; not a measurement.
{"formula": "CsNa2Be6(BO3)5", "space_group": "C2", "property": "electronic permittivity and Born charges", "method": {"name": "HSE06 perturbation theory, with the ions held, on the structure from r²SCAN", "program": "dft", "known_error": "In our tests of HSE06 on 19 crystals without moments, the electronic permittivity was typically 2% from the measured one, and at worst 35% too low."}, "notes": ["The indices and the reflectance, at normal incidence, hold well below the gap and above the vibrations, and the polarisability is by Clausius and Mossotti's relation. A single permittivity is a mean over directions, and the single index and the reflectance follow from the mean electronic permittivity. The principal indices are listed lowest first, and the birefringence is their spread.", "Tensors have x along a and y in the plane of a and b, and a Born tensor is that of the atom at its site's listed position, with a row for each direction of the field. An element's sites are numbered in the structure's order.", "The structure's stability wasn't tested in HSE06.", "The remaining notes are on the crystal's structure and ground state.", "The gap in r²SCAN is typically 20 to 30% too narrow, by our tests."], "values": {"electronic_permittivity": 2.37, "refractive_index": 1.54, "principal_refractive_indices": [1.523, 1.529, 1.568], "birefringence": 0.044, "reflectance_below_the_gap": 0.045, "electronic_polarisability_Å3_per_formula_unit": 24.2, "electronic_permittivity_tensor": [[2.34, 0, 0.05], [0, 2.34, 0], [0.05, 0, 2.43]], "born_charges_e": [{"site": "Cs", "mean": 1.31, "tensor": [[1.45, 0, 0.07], [0, 1.27, 0], [0.08, 0, 1.21]]}, {"site": "Na", "mean": 1.08, "tensor": [[1.06, -0.01, -0.04], [0, 1.04, 0.01], [-0.04, -0.02, 1.15]]}, {"site": "Be1", "mean": 1.96, "tensor": [[2.18, -0.09, 0.03], [0.03, 1.83, 0.12], [-0.06, -0.1, 1.85]]}, {"site": "Be2", "mean": 1.82, "tensor": [[1.83, 0.04, 0.1], [-0.06, 1.85, -0.11], [0.19, 0.14, 1.78]]}, {"site": "Be3", "mean": 1.85, "tensor": [[1.71, 0.08, -0.03], [-0.03, 1.85, -0.13], [-0.12, 0.13, 1.98]]}, {"site": "B1", "mean": 2.09, "tensor": [[1.08, 0, 0.75], [0, 2.79, 0], [0.8, 0, 2.42]]}, {"site": "B2", "mean": 2.05, "tensor": [[0.96, 0.15, 0.7], [0.06, 2.79, -0.05], [0.68, -0.07, 2.4]]}, {"site": "B3", "mean": 2.0, "tensor": [[2.89, -0.06, -0.25], [-0.05, 0.48, -0.01], [-0.26, -0.02, 2.64]]}, {"site": "O1", "mean": -1.7, "tensor": [[-1.02, 0, 0], [0, -2.36, 0], [-0.06, 0, -1.74]]}, {"site": "O2", "mean": -1.67, "tensor": [[-1.32, -0.09, -0.54], [-0.07, -1.82, 0.34], [-0.55, 0.37, -1.89]]}, {"site": "O3", "mean": -1.7, "tensor": [[-2.74, -0.02, 0.6], [-0.01, -0.9, 0.02], [0.67, -0.01, -1.47]]}, {"site": "O4", "mean": -1.67, "tensor": [[-1.3, 0.1, -0.52], [0.07, -1.8, -0.35], [-0.51, -0.31, -1.91]]}, {"site": "O5", "mean": -1.64, "tensor": [[-1.62, 0, 0.32], [0.03, -1.01, 0.03], [0.29, -0.04, -2.29]]}, {"site": "O6", "mean": -1.65, "tensor": [[-1.1, -0.23, -0.17], [-0.17, -2.36, 0.07], [-0.16, 0.1, -1.49]]}, {"site": "O7", "mean": -1.65, "tensor": [[-1.06, 0.26, -0.29], [0.28, -1.81, 0.21], [-0.3, 0.17, -2.08]]}, {"site": "O8", "mean": -1.63, "tensor": [[-2.25, -0.06, -0.3], [-0.02, -1.01, 0.02], [-0.24, -0.05, -1.63]]}]}, "structure": {"cell": {"a": 13.872, "b": 4.418, "c": 10.848, "beta": 103.19}, "sites": [["Cs", "2a", 0, 0.0036, 0], ["Na", "4c", 0.1859, 0.4817, 0.5412], ["Be", "4c", 0.0125, 0.4754, 0.6346], ["Be", "4c", 0.1423, 0.975, 0.7017], ["Be", "4c", 0.2426, 0.4783, 0.0777], ["B", "2b", 0, 0.9692, 0.5], ["B", "4c", 0.1619, 0.4763, 0.8357], ["B", "4c", 0.1661, 0.4908, 0.2758], ["O", "2b", 0, 0.2784, 0.5], ["O", "4c", 0.0538, 0.8116, 0.6011], ["O", "4c", 0.0886, 0.4959, 0.3325], ["O", "4c", 0.1096, 0.3217, 0.7313], ["O", "4c", 0.1553, 0.4941, 0.1478], ["O", "4c", 0.1636, 0.7857, 0.8346], ["O", "4c", 0.2116, 0.3196, 0.9394], ["O", "4c", 0.2386, 0.9826, 0.6422]], "relaxed_in": "r²SCAN", "starting_structure": "a measured one from the Crystallography Open Database"}, "ground_state": {"method": "r²SCAN", "program": "dft", "energy_above_hull_meV_per_atom": 7, "magnetic_order": "none"}, "run_times": {"this_property": ["HSE06 single point (29 atoms, 12 k-points): 21 s on 16 vCPUs (AMD EPYC).", "HSE06 DFPT permittivity and Born charges with their ground state (29 atoms, 12 k-points, further k-points of its own for the field's response): 78 s on 16 vCPUs (AMD EPYC).", "Together these used 26 vCPU-minutes."]}}